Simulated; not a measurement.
{"formula": "K2TlCeBr6", "space_group": "P2_1/c", "property": "magnetic ordering temperature, exchange couplings and magnons", "method": {"name": "r²SCAN+U (U = 1 eV on Ce) fit to collinear orders' energies, with a classical Monte Carlo", "program": "The DFT code and UppASD 6.0.2", "known_error": "Our tests had too few crystals with such spins to give its error."}, "notes": ["These values belong to the calculated collinear order, which may well not be the real one, and another order would have others.", "The couplings are from the energies of collinear orders, with the relaxed crystal held. 13 runs were made, in cells of up to 40 atoms. The k-meshes have 8 to 12 points.", "The remaining notes are on the crystal's structure and ground state.", "In our tests on UO₂, CeO₂ and CeF₃, the gap in r²SCAN+U was about 1 to 3 eV too narrow (against the measured gaps in Chen and Kaltsoyannis, J. Phys. Chem. C 126, 11426, 2022; Lukens et al., Chemical Science, 2023; and Itoh et al., Journal of Luminescence, 2009).", "r²SCAN+U can choose the wrong magnetic order, or give one to a crystal that really has none."], "caution": "Some of these results are doubtful; see the notes after them.", "values": {"curie_temperature_K": null}, "structure": {"cell": {"a": 7.81, "b": 8.558, "c": 13.391, "beta": 122.42}, "sites": [["K", "4e", 0.2027, 0.0899, 0.7401], ["Tl", "2a", 0, 0, 0], ["Ce", "2d", 0.5, 0, 0.5], ["Br", "4e", 0.1354, 0.1723, 0.4401], ["Br", "4e", 0.2575, 0.7127, 0.4175], ["Br", "4e", 0.4125, 0.0655, 0.263]], "relaxed_in": "r²SCAN+U (U = 1 eV on Ce)", "starting_structure": "a calculated one from the Alexandria database"}, "ground_state": {"method": "r²SCAN+U", "program": "dft", "energy_above_hull_meV_per_atom": 26, "magnetic_order": "ferromagnetic", "kind_of_order_is_decided_in_this_method": false}, "notes_on_the_results": {"notes": ["The fit is too poor for any of the figures below to be given as a value. Such a misfit comes from couplings of more than two spins, from orbitals that are filled differently in different orders, or from longer couplings than could be fitted.", "They are fitted to E = −Σ J e·e over pairs of unit vectors, so a positive J favours parallel spins. There are 4 couplings, out to 8.6 Å, which take in those of longer bonds. Of the couplings, 3 are too small to tell from none, and taken as none. The fit misses the energies by 0.01 meV per spin, where those energies span 0.02 meV per spin. The spins are Ce 1.0 μB, by the orders' net moments. Spin–orbit coupling is left out, and the functional describes the f moments of Ce badly, so what follows may be far from the truth.", "No coupling reaches 0.01 meV, so its spins are as good as free, and there are no values.", "The remaining notes are on the crystal's structure and ground state.", "The magnetic order is undecided, since the lowest states are too close to rank with confidence. The spins lie 7.8 Å or more apart and hardly couple, so they would be paramagnetic at all but the lowest temperatures."]}, "run_times": {"this_property": ["r²SCAN+U single point, 12 runs (spin-polarised): from 20 s (20 atoms, 12 k-points) to 2.8 min (40 atoms, 8 k-points) on 16 vCPUs, summing to 20 min.", "r²SCAN+U single point (20 atoms, 12 k-points, spin-polarised): 50 s on 4 vCPUs (Intel Xeon).", "Together these used 5.3 vCPU-hours."]}}